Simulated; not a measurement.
{"formula": "CrCo2Pt3", "space_group": "Cmmm", "property": "magnetocrystalline anisotropy and orbital moments", "method": {"name": "r²SCAN with spin–orbit coupling, in the projected form, by second variation, summed by tetrahedra", "program": "dft", "known_error": "On 20 ferromagnetic metals in our tests, given their measured structures and orders, it had the measured easy direction for 16 and the anisotropy constant within a factor of two for 10, but another order can reverse its sign. r²SCAN has no unique form for spins that can tilt. On 60 random magnets with small cells, in the DFT code but with smearing, older PAW data and coarser k-meshes, the spin–orbit part in its multicollinear form, which we trust less, differed from the projected form's by a median of 21%, and had the other sign for 6. In the projected form, second variation came within 10% of self-consistent runs for 56 of the 58 of those that had both."}, "notes": ["The anisotropy field is 2K/M, the magnetic hardness is √(K/μ₀M²), and the bound on the energy product is for a coercivity as large as that field.", "With so heavy an element, second variation can be a third off a self-consistent result.", "The anisotropy is for 0 K, and includes the dipolar energy. We haven't tested the orbital moments against measurements.", "The remaining notes are on the crystal's structure and ground state.", "r²SCAN puts the magnetic metals Cr, Fe and Co too low in energy beside many of their compounds, so one that has been made can seem unstable, most of all where that element is among its competing phases.", "A non-collinear magnetic order, of which none was calculated, may be lower.", "r²SCAN can give a metal moments that are too large, or that the real one lacks, and can choose the wrong order."], "caution": "The crystal's structure or ground state is in some doubt; see the notes after the results.", "structure": {"cell": {"a": 3.861, "b": 11.527, "c": 7.439}, "sites": [["Cr", "4i", 0, 0.3349, 0], ["Co", "2a", 0, 0, 0], ["Co", "2d", 0, 0, 0.5], ["Co", "4j", 0, 0.3316, 0.5], ["Pt", "4l", 0, 0.5, 0.2548], ["Pt", "8n", 0, 0.1659, 0.2529]], "relaxed_in": "r²SCAN", "starting_structure": "a calculated one from the Alexandria database"}, "values": {"anisotropy_constant_MJ_per_m3": 2.05, "anisotropy_energy_meV_per_magnetic_atom": 0.35, "easy_axis": "c", "hard_axis": "b", "direction_is_clear_of_the_k_point_error": true, "anisotropy_field_T": 7.8, "magnetic_hardness_parameter": 2.44, "bound_on_the_energy_product_kJ_per_m3": 86, "spin_magnetisation_T": 0.66, "orbital_moments_μB": {"spins along c": {"Cr": 0.018, "Co1": 0.091, "Co2": 0.087, "Co3": 0.089, "Pt1": 0.04, "Pt2": 0.045}, "spins along a": {"Cr": 0.065, "Co1": 0.07, "Co2": 0.072, "Co3": 0.084, "Pt1": 0.039, "Pt2": 0.046}}}, "ground_state": {"method": "r²SCAN", "program": "dft", "energy_above_hull_meV_per_atom": 44, "magnetic_order": "ferrimagnetic"}, "notes_on_the_results": {"notes": ["In the calculated order, spins are parallel out to 2.70 Å, and opposed in half of the Co1–Cr pairs at 2.71 Å and in none of the Co2–Co3 pairs at 2.74 Å. An element's sites are numbered as they come in the structure. The real crystal's pattern can be another.", "Spin–orbit coupling is added to the collinear state by second variation. In r²SCAN the spin moments within atomic spheres are Cr 2.91 and −3.09; Co1 2.14; Co2 2.18; Co3 2.21; Pt1 0.20; Pt2 0.22 μB. The magnetic atoms are taken to be those of Cr, Co1, Co2 and Co3.", "The easiest direction is c. Spins along a cost 0.352 meV per magnetic atom more, and along b, the hardest, 0.403. The barrier between the first two is K = 2.05 MJ/m³, to within about 0.11 from the k-points and how they are summed.", "In meV per magnetic atom, the energy along a less that along c is made of +0.354 from spin–orbit coupling in second variation with smearing, +0.009 from removing the smearing and −0.011 from the dipolar fields between the atoms (without a sample's shape). Half the change in each element's spin–orbit energy is Cr +0.042, Co −0.048, Pt +0.333. That splits what two elements cause together equally between them, and would add up to the first part if second order were exact.", "Orbital moments are means over a site's atoms, projected on orthogonalised (Löwdin) atomic orbitals, in second variation, and positive where parallel to the atom's spin.", "The dipolar part is summed over the spin density of the run without spin–orbit coupling. It leaves out each atom's field on itself, taking an atom to be all the points that lie nearest to it.", "In its projected form, r²SCAN sees the spin density only along the direction that is being tested, so a tilt of the spins away from that direction has no exchange field.", "The finest k-mesh has 8,100 points. The directions' energies are summed on it by tetrahedra, which have no smearing but converge more slowly with the k-mesh. The density, the spin and orbital moments and the elements' shares have a Gaussian smearing of 0.1 eV. The PAW data and the cutoff, of 627 eV, are the defaults of the DFT code.", "The remaining notes are on the crystal's structure and ground state.", "In its magnetic order, a distortion shifts atoms by up to 0.02 Å, which is averaged out in the structure that is given."]}, "run_times": {"this_property": ["r²SCAN single point (12 atoms, 300 k-points, spin-polarised): 93 s on 8 vCPUs (Intel Xeon).", "NumPy and SciPy, dipolar sum over the spin density: 5 s on 8 vCPUs (Intel Xeon).", "r²SCAN single point with force-theorem magnetic anisotropy, continued from the converged state, 2 runs (12 atoms, 300 k-points, spin-polarised): 8.0 min (2,400-point k-mesh for the non-self-consistent bands) and 21 min (8,100-point k-mesh for the non-self-consistent bands) on 8 vCPUs (Intel Xeon).", "Together these used 4.0 vCPU-hours."]}}